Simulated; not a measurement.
{"formula": "Ti2Mn2Ir2GaGe", "space_group": "P-4m2", "property": "optical response and colour of a metal", "method": {"name": "r²SCAN", "program": "dft", "known_error": "In our tests on 21 metals, its reflectance near 633 nm missed the measured one by 4 percentage points in the median, but by 19 to 28 in copper, TiN and AuAl₂, and in an earlier test by 38 in VN."}, "notes": ["The spectrum is that of independent particles, without local fields or spin–orbit coupling. The free electrons' damping isn't calculated, but taken as 0.1 eV. The transitions between bands are smeared by 0.1 eV, and their lifetimes, which would smooth peaks and dips, are left out.", "A reflectance is a flat surface's at normal incidence, and the colour is that of its mirror reflection in daylight. They and ε are means over polarisations. The film is free-standing and has that mean ε, and the sunlight is AM1.5G. The sphere is far smaller than the wavelength, and a value for a range is a mean over photon energy. The dip is the lowest clear local minimum from 390 to 750 nm, and its place is only rough.", "These are the figures of the magnetic order that is given, and can change much with that order. The plasma energy and colour can be far off if the moments are false.", "The lowest plasmon is taken as the first energy at which ε₁ rises through zero with an ε₂ under 2, or under 5 if that zero is sharp. The strongest peak of energy loss can lie far higher. Over 8 eV ε₁ often grazes zero, so the plasmon can be many eV wide, and another zero could have counted. Its energy hasn't been tested against measurement.", "The remaining notes are on the crystal's structure and ground state.", "r²SCAN can give a metal moments that are too large, or that the real one lacks, and can choose the wrong order."], "values": {"unscreened_plasma_energy_of_free_electrons_eV": 2.32, "least_unscreened_plasma_energy_over_polarisations_eV": 2.1, "polarisation_of_plasmon_and_onset": "across c", "lowest_plasmon_eV": 17.24, "interband_onset_eV": null, "reflectance_percent": {"450 nm": 47, "550 nm": 49, "633 nm": 48, "650 nm": 48}, "permittivity_at_633_nm": {"ε1": 11, "ε2": 19}, "dip_in_reflectance": {"wavelength_nm": 470, "reflectance_percent": 45}, "interband_ε2": {"0.5 eV": 38, "0.75 eV": 39, "1 eV": 33, "1.25 eV": 24, "1.5 eV": 22, "2 eV": 19, "3 eV": 23, "5 eV": 14}, "colour_CIELAB": {"L*": 75, "a*": -1, "b*": 2, "C*": 2}, "sunlight_absorbed_by_an_opaque_piece_percent": 49, "daylight_through_a_10_nm_film_percent": 22, "width_of_hyperbolic_range_eV": 0.0, "absorption_of_a_small_sphere_in_water_um2_per_um3": {"400 to 700 nm": 9.4, "700 to 1350 nm": 4.8}, "mean_interband_ε2_from_800_to_2500_nm": 31}, "structure": {"cell": {"a": 4.163, "c": 6.631}, "sites": [["Ti", "1a", 0, 0, 0], ["Ti", "1c", 0.5, 0.5, 0.5], ["Mn", "2g", 0, 0.5, 0.251], ["Ir", "2g", 0, 0.5, 0.7487], ["Ga", "1b", 0.5, 0.5, 0], ["Ge", "1d", 0, 0, 0.5]], "relaxed_in": "r²SCAN", "starting_structure": "a calculated one from the Open Quantum Materials Database"}, "ground_state": {"method": "r²SCAN", "program": "dft", "energy_above_hull_meV_per_atom": 120, "magnetic_order": "antiferromagnetic"}, "notes_on_the_results": {"notes": ["The free electrons' plasma energy is 2.32 eV (2.4 across c and 2.1 along c). The plasmon is given for light polarised across c, where the crystal conducts best. That polarisation's ε₁ first rises through zero at 0.52 eV, but with an ε₂ of 47 that is too damped to count as a plasmon. The lowest zero that is sharp, or has little loss, is the plasmon at 17.24 eV.", "Up to 8 eV, the mean ε₂ of the transitions between bands has a local peak of 23 at 3.0 eV. For light polarised across c, the ε₂ of the transitions between bands is already over 1 at 0.3 eV, the lowest energy that is looked at, so no onset is given. A clear window, in which it stays under 1 just above the plasmon, is looked for only where the plasmon lies under 5 eV.", "At 633 nm, depending on the polarisation, it reflects 46% across c and 52% along c, a contrast of 5 points by the unrounded values.", "The absorption of a small sphere of it in water has no strong, clear peak between 0.5 and 5 eV, but rises to 36 μm² per μm³ by 5 eV. The sphere's plasmon needs ε₁ near −3.5 and a small ε₂.", "From 4.23 eV to 4.89 eV, ε₁ is negative for one polarisation and positive for another, and that is the widest of several such stretches. But to count as hyperbolic it has to be larger in size than ε₂ in both, and no such range is 0.05 eV wide. Within that stretch it comes nearest at 4.52 eV, where ε is 1.1 + 13i across c and −1.2 + 14i along c."]}, "run_times": {"this_property": ["r²SCAN single point with independent-particle optics (8 atoms, 720 k-points, 180-point k-mesh for the optics, 124 bands, k·p interpolation between the k-points, spin-polarised): 66 s on 16 vCPUs (AMD EPYC)."]}}